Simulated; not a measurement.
{"formula": "GeNTe", "space_group": "Cm", "property": "electric field gradients and quadrupole couplings", "method": {"name": "r²SCAN+rVV10", "program": "dft", "known_error": "In our tests on 74 crystals, 83 quadrupole couplings of various elements lay typically 10% from the measured ones, and within 25% four times in five, though small ones can be far off."}, "notes": ["The gradients are for atoms at rest. Vzz is the tensor's principal value of largest size. A coupling is the size of eQVzz/h, for the isotope's tabulated quadrupole moment Q (Stone, IAEA, INDC(NDS)-0833, 2021). A site's number counts its element's sites in the structure's order.", "Spin–orbit coupling is left out, which can move the gradients at and beside Te. In our tests it moved some heavy elements' by next to nothing, and Bi's in Bi₂Se₃ by over half.", "The remaining notes are on the crystal's structure and ground state.", "The gap in r²SCAN+rVV10 is typically 20 to 30% too narrow, by our tests.", "With spin–orbit coupling a gap in r²SCAN+rVV10 is usually too narrow, so it needn't be nearer the real one than the gap without."], "caution": "The crystal's structure or ground state is in some doubt; see the notes after the results.", "structure": {"cell": {"a": 6.757, "b": 3.906, "c": 13.755, "beta": 102.29}, "sites": [["Ge", "2a", 0, 0, 0], ["Ge", "2a", 0.121, 0, 0.5096], ["N", "2a", 0.481, 0, 0.2263], ["N", "2a", 0.6255, 0, 0.2804], ["Te", "2a", 0.2836, 0, 0.8852], ["Te", "2a", 0.5042, 0, 0.6245]], "relaxed_in": "r²SCAN+rVV10", "starting_structure": "a calculated one from the Alexandria database"}, "values": {"sites": {"Ge1": {"Vzz_1e21_V_per_m2": -6.26, "asymmetry": 0.0, "isotope": "73Ge", "quadrupole_coupling_size_MHz": 29.6, "highest_NQR_line_MHz": 4.94}, "Ge2": {"Vzz_1e21_V_per_m2": -6.03, "asymmetry": 0.0, "isotope": "73Ge", "quadrupole_coupling_size_MHz": 28.6, "highest_NQR_line_MHz": 4.76}, "N1": {"Vzz_1e21_V_per_m2": -11.4, "asymmetry": 0.01, "Vzz_axis": "towards a neighbouring N", "isotope": "14N", "quadrupole_coupling_size_MHz": 5.64, "highest_NQR_line_MHz": 4.24}, "N2": {"Vzz_1e21_V_per_m2": -11.4, "asymmetry": 0.01, "Vzz_axis": "towards a neighbouring N", "isotope": "14N", "quadrupole_coupling_size_MHz": 5.63, "highest_NQR_line_MHz": 4.23}, "Te1": {"Vzz_1e21_V_per_m2": -11.8, "asymmetry": 0.0}, "Te2": {"Vzz_1e21_V_per_m2": -11.2, "asymmetry": 0.01}}}, "ground_state": {"method": "r²SCAN+rVV10", "program": "dft", "energy_above_hull_meV_per_atom": 173, "magnetic_order": "none"}, "notes_on_the_results": {"notes": ["By Löwdin's projections, N1's p orbital along the axis of Vzz holds 1.35 electrons, and the two across it 0.99 each on average; N2's p orbital along the axis of Vzz holds 1.35 electrons, and the two across it 0.99 each on average. These counts move charge from anions to cations, so they compare only between sites with like neighbours, and to about 0.03 electron. In our tests such counts followed large changes of a gradient, but not always those of about 10%.", "The remaining notes are on the crystal's structure and ground state.", "The crystal's relaxation moved far from the starting structure."]}, "run_times": {"this_property": ["r²SCAN+rVV10 single point with electric field gradients (6 atoms, 240 k-points): 27 s on 4 vCPUs (AMD EPYC).", "r²SCAN+rVV10 single point (6 atoms, 240 k-points): 34 s on 4 vCPUs (AMD EPYC).", "Together these used 4.1 vCPU-minutes."]}}